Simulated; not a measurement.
{"formula": "LiZnPO4", "space_group": "Pna2_1", "property": "surface energy and band edges", "of": {"face": "(1 0 0)", "termination": "LiZnO2, with O at 0.43 Å beneath it as cut"}, "method": {"name": "r²SCAN on a slab, with HSE06 for the band edges that are marked so", "program": "dft", "known_error": "In our tests on ten faces, ionisation energies were on average 0.4 eV off in HSE06 and 0.8 in r²SCAN, and up to 1.1 and 1.7 too low (MgO), and seven faces' affinities 0.3 and 0.4 eV off on average, and up to 0.9 and 1.2; the surface energy is untested."}, "notes": ["The band edges are the crystal's own, and leave out the face's states in the gap.", "The cut breaks 6.1 Li–O (1.98 Å) and 6.1 Zn–O (1.97 Å) bonds per nm², for the two new faces together.", "The slab is bare and stoichiometric. A learned potential (PET-OMat) chose its cut and starting positions, from which r²SCAN relaxed it, with its middle held. A reconstruction may have been missed.", "The remaining notes are on the crystal's structure and ground state.", "The gap in r²SCAN is typically 20 to 30% too narrow, by our tests."], "values": {"surface_energy_J_per_m2": 0.68, "ionisation_energy_eV": 7.16, "electron_affinity_eV": 2.22, "ionisation_energy_hse06_eV": 8.07, "electron_affinity_hse06_eV": 1.8, "gap_at_face_eV": 4.57, "filled_surface_states_above_valence_top_eV": 0.37, "tensile_surface_stress_averaged_over_directions_N_per_m": -0.3, "outer_atoms_move_out_from_slab_middle_A": {"Zn": -0.46, "Li": -0.1, "O": {"least": -0.2, "greatest": -0.09}}}, "structure": {"cell": {"a": 10.007, "b": 4.96, "c": 6.652}, "sites": [["Li", "4a", 0.1546, 0.1848, 0], ["Zn", "4a", 0.1551, 0.1851, 0.5004], ["P", "4a", 0.0935, 0.6833, 0.7502], ["O", "4a", 0.0559, 0.2433, 0.2519], ["O", "4a", 0.1143, 0.3749, 0.7492], ["O", "4a", 0.1594, 0.7988, 0.5588], ["O", "4a", 0.1603, 0.8003, 0.94]], "relaxed_in": "r²SCAN", "starting_structure": "a calculated one from the Materials Project", "slab": {"atoms": 84, "thickness_A": 30.0, "surface_cell": {"a": 4.96, "b": 6.65, "gamma": 90.0}}}, "ground_state": {"method": "r²SCAN", "program": "dft", "energy_above_hull_meV_per_atom": 0, "magnetic_order": "none"}, "run_times": {"this_property": ["The learned potential PET-OMat, first guess at the structure, which DFT may not use (28 atoms): 11 s on 4 vCPUs (AMD EPYC).", "The learned potential PET-OMat, screening and relaxations of candidate slabs, 5 runs: from 2.0 min (at most 128 atoms, 1 face) to 14 min (at most 128 atoms, 12 faces) on 16 vCPUs, summing to 26 min.", "r²SCAN relaxation in a fixed cell, 4 runs (cell with vacuum): from 28 s (56 atoms, 12 k-points, 7 steps) to 74 s (140 atoms, 6 k-points, 7 steps) on 16 vCPUs (AMD EPYC), summing to 3.5 min.", "r²SCAN single point, 11 runs: from 15 s (84 atoms, 4 k-points, cell with vacuum) to 5.8 min (140 atoms, 44 k-points, cell with vacuum) on 16 vCPUs (AMD EPYC), summing to 19 min.", "r²SCAN single point, 5 runs: from 18 s (28 atoms, 40 k-points) to 29 s (28 atoms, 42 k-points) on 4 vCPUs (AMD EPYC), summing to 2.1 min.", "r²SCAN single point with band energies, 2 runs (cell with vacuum): 79 s (84 atoms, 20 k-points, bands at 29 k-points) and 2.2 min (140 atoms, 8 k-points, bands at 14 k-points) on 16 vCPUs (AMD EPYC).", "r²SCAN single point with band energies, 2 runs (28 atoms, bands at 1 k-point): 14 s (16 k-points) and 17 s (30 k-points) on 4 vCPUs (AMD EPYC).", "HSE06 single point with band energies (28 atoms, 16 k-points, bands at 1 k-point): 21 s on 16 vCPUs (AMD EPYC).", "HSE06 single point, 2 runs (cell with vacuum): 50 s (56 atoms, 6 k-points) and 78 s (84 atoms, 4 k-points) on 16 vCPUs (AMD EPYC).", "Together these used 15 vCPU-hours.", "These runs were for 4 cuts of its faces together."]}}